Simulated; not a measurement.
{"formula": "C3H10N2TeZn", "space_group": "Pbcm", "property": "Bader charges", "method": {"name": "r²SCAN+rVV10, with Bader's analysis of the density", "program": "our DFT code", "known_error": "In our tests on over 100 crystals, our DFT code's and VASP's mean charges of an element differed by 0.01 e in the median, and by about 0.3 e at most, in perchlorates, where our DFT code's match a calculation with all the electrons."}, "notes": ["Sites are numbered by element in the order of the structure's list, and are given only where an element's atoms differ by 0.05 e or more.", "A Bader charge is not an oxidation state: in a salt it's usually smaller, and in an alloy it also counts how the atoms share the space.", "Our own script averages the atoms' charges, and gives any maximum of the density on a bond between two like atoms of a non-metal or metalloid to those atoms.", "The values leave out spin–orbit coupling.", "The remaining notes are on the crystal's structure and ground state.", "The gap in r²SCAN+rVV10 is typically 20 to 30% too narrow, by our tests."], "structure": {"cell": {"a": 9.835, "b": 6.961, "c": 10.195}, "sites": [["N", "8e", 0.2053, 0.0432, 0.108], ["H", "4d", 0.3893, 0.2523, 0.25], ["H", "4d", 0.4812, 0.578, 0.25], ["H", "8e", 0.1765, 0.4966, 0.5151], ["H", "8e", 0.1846, 0.1868, 0.1163], ["H", "8e", 0.3705, 0.6436, 0.6204], ["H", "8e", 0.4078, 0.0752, 0.0399], ["Zn", "4d", 0.0881, 0.9063, 0.25], ["C", "4d", 0.4082, 0.097, 0.25], ["C", "8e", 0.353, 0.0119, 0.1231], ["Te", "4d", 0.154, 0.5469, 0.25]], "relaxed_in": "r²SCAN+rVV10", "starting_structure": "a measured one from the Crystallography Open Database"}, "values": {"mean_charges_e": {"N": -1.15, "H": 0.17, "Zn": 0.82, "C": 0.22, "Te": -0.86}, "charges_of_unlike_sites_e": {"H1": 0.01, "H2": 0.03, "H3": 0.41, "H4": 0.39, "H5": 0.02, "H6": 0.0, "C1": 0.0, "C2": 0.33}, "mean_basin_volumes_Å3": {"N": 13.3, "H": 5.9, "Zn": 15.5, "C": 8.1, "Te": 48.6}}, "ground_state": {"method": "r²SCAN+rVV10", "program": "our DFT code", "energy_above_hull_meV_per_atom": 51, "magnetic_order": "none"}, "run_times": {"this_property": ["Our DFT code, r²SCAN+rVV10 single point with Bader charges (68 atoms, 54 k-points): 30 s on 16 vCPUs (AMD EPYC)."]}}